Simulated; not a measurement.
{"formula": "Na3Mn2PuS6", "space_group": "C2/m", "property": "band gap", "method": {"name": "HSE06, without phonons or spin–orbit coupling", "program": "dft"}, "notes": ["HSE06 exaggerates a metal's splitting of the spins, and can make a half-metal of one that really has no such gap, or no moments.", "The calculation keeps the crystal's symmetry, so it could miss a gap that needs orbitals or charges to order, or atoms to pair.", "The remaining notes are on the crystal's structure and ground state.", "A partly filled 5f shell has several states in r²SCAN, and a calculation can end in one that is up to 0.1 eV per atom above the lowest, with another gap and another ranking of the magnetic orders.", "r²SCAN puts the filled 5f levels of plutonium too high and the empty ones too low, which can close a gap, and then makes its magnetic order unreliable.", "Without a U, r²SCAN can turn an insulating sulfide or selenide with moments into a metal, as r²SCAN did GaV₄S₈ in our tests, though most such metals had no gap in HSE06 either.", "r²SCAN can give a metal moments that are too large, or that the real one lacks, and can choose the wrong order."], "caution": "Some of these results are doubtful; see the notes after them.", "values": {"band_gap_eV": 0.0, "gap_of_one_spin_eV": 3.64}, "structure": {"cell": {"a": 6.435, "b": 11.478, "c": 6.938, "beta": 107.83}, "sites": [["Na", "2a", 0, 0, 0], ["Na", "4g", 0, 0.3343, 0], ["Mn", "4h", 0, 0.1646, 0.5], ["Pu", "2d", 0, 0.5, 0.5], ["S", "4i", 0.2283, 0, 0.7218], ["S", "8j", 0.2533, 0.326, 0.7128]], "relaxed_in": "r²SCAN", "starting_structure": "a calculated one from the Alexandria database"}, "ground_state": {"method": "r²SCAN", "program": "dft", "energy_above_hull_meV_per_atom": 28, "band_gap_eV": 0.0, "band_gap_with_spin_orbit_eV": 0.0, "magnetic_order": "ferromagnetic", "kind_of_order_is_decided_in_this_method": false}, "notes_on_the_results": {"notes": ["The valence and conduction bands overlap, by at least 0.19 eV.", "It is a half-metal in HSE06: the minority spin has a gap of 3.64 eV, with the Fermi level about 1.2 eV above the gap's lower edge.", "In r²SCAN it is a half-metal too.", "The remaining notes are on the crystal's structure and ground state.", "The ground state's moments on plutonium are the spins alone, without the orbital moments that spin–orbit coupling brings. The real moments on plutonium, and their order, may be quite different, or they may vanish.", "The magnetic order is undecided, since the lowest states are too close to rank with confidence.", "Spin–orbit coupling takes the ground state's density of states at the Fermi level from 0.24 to 0.33 per eV per atom."], "on_the_method": {"known_error": "In our tests HSE06 and r²SCAN disagreed on which magnets are half-metals, as on Co₂MnSi and Co₂FeSi, and we have no test of one spin's gap against measurement."}}, "run_times": {"this_property": ["HSE06 single point with band energies, 4 runs (12 atoms, 80 k-points, bands at 9 k-points, spin-polarised): 6.5 to 17 min each on 16 vCPUs, summing to 47 min.", "PBEsol+U single point, 4 runs (12 atoms, 18 k-points, spin-polarised): 8 to 72 s each on 4 vCPUs, summing to 1.9 min.", "PBEsol+U search for the lowest filling of the orbitals (12 atoms, 18 k-points, spin-polarised, light settings): 37 s on 4 vCPUs (AMD EPYC).", "Together these used 13 vCPU-hours."]}}